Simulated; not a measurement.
{"subject": "Diffusion of one Mo adatom at a close-packed step, with Mg in every second site of its edge, of Mo(110)", "series": ["Mo adatoms at a close-packed step of Mo(110), with a solute in its edge, in which the solute changes"], "substrate": "The cell has Mg₂Mo₇₈ and one adatom, in 10.89 × 11.76 Å at 90°, and is 24.7 Å high. It was cut from the bcc crystal (a = 3.143 Å in r²SCAN+rVV10), with close-packed rows along x, and its lowest 40 atoms are held. The slab is the vicinal (5 4 1) face, whose straight steps have no kinks and lie only four or five rows apart. The added element's arrangement is a chosen model, and wasn't compared with others, such as mixed, clustered or misfitted ones. The clean slab was relaxed in each semilocal method, also from one random shake, which found nothing lower by over 0.02 eV. No other reconstruction was tried, whatever the real face does.", "method": {"r²SCAN+rVV10": "Plane-wave PAW in the DFT code, with a cutoff of 450 eV (the middle of a smooth one), 3 × 3 k-points centred on Γ, Gaussian smearing of 0.15 eV extrapolated to zero, and a dipole correction. Spin is collinear, with a free moment. Each site and saddle is converged to 0.03 eV/Å on DFT's own forces, and each saddle's DFT curvature along its path is negative or nearly zero, unless a doubt says otherwise. Forces had an SCF tolerance of 1e-6 eV an atom, which is looser than the default. Each energy had the default, and the program's search for lower electronic states. In a magnetic slab that search keeps the order of the slab's moments.", "PBEsol": "Converged in the same way at its own lattice constant (-0.4%), with a cutoff of 420 eV. r²SCAN+rVV10's points didn't give its barriers, so it had a search of its own, from those paths.", "RPBE": "Converged in the same way at its own lattice constant (+1.0%), with a cutoff of 420 eV. r²SCAN+rVV10's points didn't give its barriers, so it had a search of its own, from those paths.", "search": "The learned potential PET-MAD-S v1.6.0 and then PET-OMat-S v1.0.0, corrected to this case's 76 r²SCAN+rVV10 points, proposed the structures. From 35 unlike places it found 7 sites and traced 11 paths between sites, and 3 exchanges with one surface atom, of which DFT followed the lowest if it came within about 0.6 eV of the hops. Every energy here is DFT's, but which sites a saddle joins, and the stability of each point in other directions, rest on that corrected potential.", "left_out": "The energies have no zero-point or thermal part, and no spin–orbit coupling. The cell is neutral, and the surface has no defects but those named."}, "known_errors": ["Against 5 measured barriers along steps, r²SCAN+rVV10's median error is 35% (0.27 eV), and against 10 measured Ehrlich–Schwoebel barriers it is 0.15 eV (120% of their mean size), with 0.68 eV the worst. PBEsol's are 39% and 136%, and RPBE's 30% and 98%. Always guessing the median measured value would err by 18% and 0.05 eV (44%), so both miss our marks. It was noticed afterwards that one measured descent probably counts from a trap at the step's brink. Counted so, r²SCAN+rVV10's median error falls to 0.10 eV (85%), which still misses. Real steps have kinks, at which descent can be easier. On flat faces, mostly of metals, r²SCAN+rVV10's barriers have a median error of 26% against 87 measurements, which misses our mark of 20%.", "Against 26 measured adsorption energies of metal atoms, nearly all on metals, r²SCAN+rVV10's median error is 26% (0.53 eV; always guessing the measured median gives 15%), and it binds too strongly in 21. That misses our mark of 10%.", "A harder search from other starts, begun on another potential, was made for 7 random cases of this sort (1 slower one had not ended, and may do worse). It changed none of 27 barriers by over 0.03 eV, and 1 more had a value in only one of the searches. Rearranged structures are only met by chance, and it met one over 0.1 eV below the usual search's lowest in none of those cases.", "In 4 random cases at steps, one more layer with a finer k-mesh and more vacuum changed barriers by a mean of 0.02 eV (4% of their mean size) and at most 0.05 eV, and adsorption energies by a mean of 0.01 eV (1% or less of their mean size) and at most 0.01 eV. It changed one case's Ehrlich–Schwoebel barriers by more, from +0.09 to -0.06 eV by a hop, and from -0.07 to -0.16 by exchange. Wider terraces weren't tried. "], "meanings": "An adsorption energy is from the clean slab and the free atom, and is negative where the atom binds. The terrace's hop runs along the step, between the first and second rows behind the edge's own. A barrier for descending counts from the lowest site at the brink, or from the terrace's if the brink has none. An Ehrlich–Schwoebel barrier is the descent's saddle less that of the terrace's hop. In an exchange the adatom takes the place of an atom of the edge, and pushes it out to the step's foot. Exchange on the terrace and along the foot isn't covered, though on some (100) faces it is the terrace's easier move.", "doubts": ["Some of these results are doubtful; see the notes after them."], "energies_eV": {"barrier for hopping on the terrace": {"r²SCAN+rVV10": 0.614, "PBEsol": 0.641, "RPBE": 0.589}, "barrier for hopping along the step's foot": {"r²SCAN+rVV10": 0.961, "PBEsol": 1.015, "RPBE": 0.915}, "barrier for descending by a hop": {"r²SCAN+rVV10": 2.089, "PBEsol": 2.445, "RPBE": 2.052}, "Ehrlich–Schwoebel barrier, by a hop": {"r²SCAN+rVV10": 1.758, "PBEsol": 2.07, "RPBE": 1.703}, "barrier for descending by exchange": {"r²SCAN+rVV10": 0.549, "PBEsol": 0.537, "RPBE": 0.552}, "Ehrlich–Schwoebel barrier, by exchange": {"r²SCAN+rVV10": 0.218, "PBEsol": 0.162, "RPBE": 0.203}, "energy at the step's foot, from the terrace": {"r²SCAN+rVV10": -0.717, "PBEsol": -0.751, "RPBE": -0.61}, "adsorption energy at the step's foot": {"r²SCAN+rVV10": -5.475, "PBEsol": -6.617, "RPBE": -5.246}, "adsorption energy in the rearranged structure": {"r²SCAN+rVV10": -6.395}}, "agreement_between_methods": ["The barrier for hopping along the step's foot spans 0.100 eV among these 3 methods, or 10% of their mean size.", "The adsorption energy at the step's foot spans 1.371 eV among these 3 methods, or 24% of their mean size.", "Of descent by a hop and descent by exchange, descent by exchange is lower in r²SCAN+rVV10, PBEsol and RPBE.", "They agree on the sign of each energy that more than one of them gives."], "rates_per_second": {"about": "At 25, 100, 250 and 400 °C, for crossing one copy of that saddle from the site that its barrier counts from, by transition-state theory with no tunnelling or recrossing. Every method takes r²SCAN+rVV10's prefactors, which treat the adatom alone, on a held slab, as a quantum harmonic oscillator. The prefactors haven't been checked against measurements, and an error of 0.1 eV in a barrier changes a rate 49-fold at 25 °C and 5.6-fold at 400 °C.", "hopping on the terrace": {"prefactor": "1.9e12, 1.9e12, 1.9e12, 1.9e12 (from vibrations of 1.7, 4.1 and 7.1 THz at the site, and 3.8 and 7.1 THz across the saddle)", "r²SCAN+rVV10": "7.9e1, 9.6e3, 2.3e6, 4.8e7", "PBEsol": "2.8e1, 4.1e3, 1.3e6, 3.0e7", "RPBE": "2.1e2, 2.1e4, 4.0e6, 7.3e7", "fastest_over_slowest": "7.6, 5, 3.2, 2.5"}, "hopping along the step's foot": {"prefactor": "1.7e12, 1.7e12, 1.7e12, 1.7e12 (from vibrations of 2.2, 3.5 and 6.3 THz at the site, and 4.2 and 6.8 THz across the saddle)", "r²SCAN+rVV10": "9.9e-5, 1.8e-1, 9.7e2, 1.1e5", "PBEsol": "1.2e-5, 3.4e-2, 2.9e2, 4.4e4", "RPBE": "5.9e-4, 7.6e-1, 2.7e3, 2.5e5", "fastest_over_slowest": "49, 22, 9.2, 5.6"}, "descending by a hop": {"prefactor": "1.3e13, 1.2e13, 1.2e13, 1.2e13 (from vibrations of 2.7, 3.6 and 6.9 THz at the site, and 1.4 and 3.8 THz across the saddle)", "r²SCAN+rVV10": "6.2e-23, 7.6e-16, 9.2e-8, 2.8e-3", "PBEsol": "5.9e-29, 1.2e-20, 3.4e-11, 6.0e-6", "RPBE": "2.6e-22, 2.4e-15, 2.1e-7, 5.3e-3", "fastest_over_slowest": "4.4e6, 2.0e5, 6.1e3, 8.8e2"}, "descending by exchange": {"prefactor": "1.9e12, 1.9e12, 1.9e12, 1.9e12 (assumed to be that for hopping on the terrace, so these rates may be tenfold off or more)", "r²SCAN+rVV10": "9.9e2, 7.2e4, 9.7e6, 1.5e8", "PBEsol": "1.6e3, 1.1e5, 1.3e7, 1.8e8", "RPBE": "8.8e2, 6.6e4, 9.0e6, 1.4e8", "fastest_over_slowest": "1.8, 1.6, 1.4, 1.3"}}, "sites_and_saddles_in_r²SCAN+rVV10": {"terrace site": {"nearest_neighbours_A": "1 Mo at 2.36, 1 Mo at 2.38, 1 Mo at 2.75", "distance_beyond_the_edge's_row_A": -3.75, "height_over_the_edge's_row_A": 1.96, "most_displaced_atom_of_the_slab": "Mo, by 0.10 Å", "adatom's_Bader_charge_e": -0.14, "adatom's_Hirshfeld_moment_muB": 0.0, "cell's_moment_muB": 1.16, "change_in_the_work_function_eV": -0.29, "atoms_around_the_adatom_A": "Mo 0.00 0.00 0.00; Mo -0.84 -1.61 -1.51; Mo 0.99 0.87 -1.98; Mo -1.76 0.92 -1.89; Mo 1.90 -1.66 -1.47; Mo 0.05 -0.78 -3.87"}, "saddle on the terrace": {"energy_over_the_terrace_site_eV": 0.614, "nearest_neighbours_A": "1 Mo at 2.32, 1 Mo at 2.36", "distance_beyond_the_edge's_row_A": -3.65, "height_over_the_edge's_row_A": 1.98, "most_displaced_atom_of_the_slab": "Mo, by 0.16 Å", "adatom's_Bader_charge_e": -0.1, "adatom's_Hirshfeld_moment_muB": 0.01, "cell's_moment_muB": 1.27, "change_in_the_work_function_eV": -0.24, "adatom's_rough_share_of_the_motion_along_the_path": 0.94, "atoms_around_the_adatom_A": "Mo 0.00 0.00 0.00; Mo -0.44 1.06 -2.02; Mo 0.48 -1.67 -1.59; Mo -2.21 -1.39 -1.51; Mo 2.24 0.93 -1.93; Mo 3.15 -1.48 -1.53; Mo -3.19 1.02 -1.99; Mo 1.36 -0.65 -3.88; Mo -1.37 -0.70 -3.88"}, "site at the brink": {"energy_over_the_terrace_site_eV": 0.283, "nearest_neighbours_A": "1 Mo at 2.34, 1 Mo at 2.42, 1 Mo at 2.58", "distance_beyond_the_edge's_row_A": -1.22, "height_over_the_edge's_row_A": 1.87, "most_displaced_atom_of_the_slab": "Mo, by 0.13 Å", "adatom's_Bader_charge_e": -0.38, "adatom's_Hirshfeld_moment_muB": 0.0, "cell's_moment_muB": 1.12, "change_in_the_work_function_eV": -0.19, "atoms_around_the_adatom_A": "Mo 0.00 0.00 0.00; Mo -0.41 -1.67 -1.59; Mo 1.21 0.91 -1.89; Mo -1.54 0.92 -1.86; Mg 2.28 -1.72 -0.97; Mg -3.10 -1.67 -1.01; Mo 0.38 -0.79 -3.79; Mo 0.29 3.41 -2.37"}, "saddle of the descent by a hop": {"energy_over_the_terrace_site_eV": 2.372, "nearest_neighbours_A": "1 Mo at 2.27", "distance_beyond_the_edge's_row_A": 1.0, "height_over_the_edge's_row_A": 2.07, "most_displaced_atom_of_the_slab": "Mg, by 0.12 Å", "adatom's_Bader_charge_e": -0.26, "adatom's_Hirshfeld_moment_muB": 3.25, "cell's_moment_muB": 4.16, "change_in_the_work_function_eV": -0.19, "adatom's_rough_share_of_the_motion_along_the_path": 0.98, "atoms_around_the_adatom_A": "Mo 0.00 0.00 0.00; Mo 0.05 0.64 -2.17; Mg -2.63 0.37 -1.62; Mg 2.73 0.37 -1.62; Mo -1.09 3.05 -2.53; Mo -1.06 -1.18 -3.87"}, "saddle of the descent by exchange": {"energy_over_the_terrace_site_eV": 0.832, "nearest_neighbours_A": "1 Mo at 2.36, 1 Mo at 2.46, 1 Mo at 2.50", "distance_beyond_the_edge's_row_A": -1.0, "height_over_the_edge's_row_A": 1.48, "most_displaced_atom_of_the_slab": "Mo, by 0.77 Å", "adatom's_Bader_charge_e": -0.48, "adatom's_Hirshfeld_moment_muB": 0.0, "cell's_moment_muB": 1.25, "change_in_the_work_function_eV": -0.15, "adatom's_rough_share_of_the_motion_along_the_path": 0.26, "atoms_around_the_adatom_A": "Mo 0.00 0.00 0.00; Mo -0.31 -2.03 -1.18; Mo -1.44 1.21 -1.59; Mo 1.40 1.33 -1.59; Mg 2.41 -1.38 -0.74; Mg -2.93 -1.29 -0.66; Mo 0.45 -0.56 -3.27; Mo -2.28 -0.50 -3.41"}, "site at the step's foot": {"energy_over_the_terrace_site_eV": -0.717, "nearest_neighbours_A": "1 Mo at 2.42, 1 Mo at 2.53, 1 Mo at 2.54, 1 Mo at 2.87", "distance_beyond_the_edge's_row_A": 2.53, "height_over_the_edge's_row_A": -0.06, "most_displaced_atom_of_the_slab": "Mo, by 0.11 Å", "adatom's_Bader_charge_e": -0.35, "adatom's_Hirshfeld_moment_muB": 0.02, "cell's_moment_muB": 1.41, "change_in_the_work_function_eV": -0.05, "atoms_around_the_adatom_A": "Mo 0.00 0.00 0.00; Mo 0.96 0.70 -2.11; Mo -0.89 -1.75 -1.60; Mo -0.74 2.41 -0.36; Mo -1.86 0.74 -2.05; Mo 1.87 -1.82 -1.61; Mg 1.99 2.33 0.15; Mo 0.07 3.23 -2.55; Mo 0.01 -0.95 -4.00; Mg -3.45 2.32 0.14"}, "saddle along the step's foot": {"energy_over_the_terrace_site_eV": 0.244, "nearest_neighbours_A": "1 Mo at 2.34, 1 Mo at 2.36", "distance_beyond_the_edge's_row_A": 2.79, "height_over_the_edge's_row_A": -0.15, "most_displaced_atom_of_the_slab": "Mg, by 0.24 Å", "adatom's_Bader_charge_e": -0.33, "adatom's_Hirshfeld_moment_muB": 0.0, "cell's_moment_muB": 1.23, "change_in_the_work_function_eV": -0.06, "adatom's_rough_share_of_the_motion_along_the_path": 0.94, "atoms_around_the_adatom_A": "Mo 0.00 0.00 0.00; Mo -0.54 1.03 -2.03; Mo 0.43 -1.63 -1.65; Mg 0.52 2.82 0.23; Mo 2.15 1.01 -1.92; Mo -2.27 -1.47 -1.56; Mo -2.21 2.77 -0.37; Mo 3.14 -1.52 -1.57; Mo -3.28 1.03 -1.99"}, "rearranged structure": {"energy_over_the_terrace_site_eV": -1.636, "nearest_neighbours_A": "1 Mo at 2.53, 1 Mo at 2.56, 1 Mo at 2.57, 1 Mo at 2.66, 1 Mo at 2.68, 1 Mg at 2.91, 1 Mo at 2.99", "distance_beyond_the_edge's_row_A": -0.02, "height_over_the_edge's_row_A": 0.11, "most_displaced_atom_of_the_slab": "Mg, by 2.60 Å, with its neighbours 1 Mo at 2.81, 1 Mo at 2.84, 1 Mo at 2.91, 1 Mo at 3.14, 1 Mo at 3.21, 1 Mo at 3.23 Å", "adatom's_Bader_charge_e": -0.43, "adatom's_Hirshfeld_moment_muB": -0.01, "cell's_moment_muB": 1.07, "change_in_the_work_function_eV": -0.09, "atoms_around_the_adatom_A": "Mo 0.00 0.00 0.00; Mo 0.85 0.74 -2.26; Mo 2.56 -0.06 0.01; Mo -2.57 -0.05 -0.03; Mo -0.89 2.48 -0.42; Mo -0.93 -1.84 -1.70; Mg 0.84 -2.69 0.76; Mo -1.85 0.72 -2.24; Mo 1.81 2.43 -0.40; Mo 1.80 -1.81 -1.74"}}, "clean_surface": {"work_function_eV": {"r²SCAN+rVV10": 4.29, "PBEsol": 4.26, "RPBE": 4.02}, "largest_Hirshfeld_moment_of_an_atom_muB": {"r²SCAN+rVV10": 0.31, "PBEsol": 0.0, "RPBE": 0.0}}, "free_atom": {"moment_muB": {"r²SCAN+rVV10": 6.0, "PBEsol": 6.0, "RPBE": 6.0}}, "notes_on_the_results": {"doubts": ["The search met a structure in which the atom has gone beneath the surface, or displaced or reacted with its atoms, and which is 0.92 eV lower in r²SCAN+rVV10 and 0.91 eV lower in PBEsol. So any barriers are those of a metastable adatom, and the barrier to that structure, which wasn't calculated, may be lower.", "The clean slab is magnetic in r²SCAN+rVV10 (up to 0.31 μB on an atom), but not in PBEsol and RPBE. That magnetism may be an error of the functional, which its values then carry."]}, "run_times": ["r²SCAN+rVV10 relaxation of a bulk metal in the DFT code (1 atoms): 9 s on 8 vCPUs (AMD EPYC).", "r²SCAN+rVV10 relaxation of a clean slab (80 atoms): 2,294 s on 16 vCPUs (AMD EPYC).", "search for sites and paths on the learned potential PET-MAD-S v1.6.0 (81 atoms): 536 s on 8 vCPUs (AMD EPYC).", "r²SCAN+rVV10 single points that steer the search in the DFT code, 15 runs (81 atoms): 531 to 3,922 s each on 16 vCPUs (AMD EPYC, Intel Xeon).", "search for sites and paths on the learned potential PET-OMat-S v1.0.0, corrected to the DFT points so far, 14 runs (81 atoms): 253 to 1,018 s each on 8 vCPUs (AMD EPYC, Intel Xeon).", "r²SCAN+rVV10 points that settle a minimum, and its search for lower states, in the DFT code, 5 runs (81 atoms): 1,130 to 1,505 s each on 16 vCPUs (AMD EPYC).", "r²SCAN+rVV10 points that settle a saddle, and its search for lower states, in the DFT code, 6 runs (81 atoms): 1,476 to 8,146 s each on 16 vCPUs (AMD EPYC, Intel Xeon).", "r²SCAN+rVV10 single point of a clean slab, with the search for lower states, in the DFT code (80 atoms): 2,153 s on 16 vCPUs (Intel Xeon).", "r²SCAN+rVV10 states of a free atom in the DFT code (1 atoms): 25 s on 8 vCPUs (AMD EPYC).", "r²SCAN+rVV10 single points for the adatom's vibrations in the DFT code, 6 runs (81 atoms): 830 to 3,304 s each on 16 vCPUs (AMD EPYC, Intel Xeon).", "PBEsol relaxation of a bulk metal in the DFT code (1 atoms): 7 s on 8 vCPUs (AMD EPYC).", "PBEsol relaxation of a clean slab, 2 runs (80 atoms): 116 to 371 s each on 16 vCPUs (AMD EPYC, Intel Xeon 6975P-C).", "PBEsol single point of a clean slab, with the search for lower states, in the DFT code (80 atoms): 348 s on 16 vCPUs (AMD EPYC).", "PBEsol states of a free atom in the DFT code (1 atoms): 10 s on 8 vCPUs (AMD EPYC).", "PBEsol points that settle a minimum, and its search for lower states, in the DFT code, 4 runs (81 atoms): 719 to 948 s each on 16 vCPUs (AMD EPYC, Intel Xeon, Intel Xeon 6975P-C).", "PBEsol points that settle a saddle, and its search for lower states, in the DFT code, 6 runs (81 atoms): 547 to 3,191 s each on 16 vCPUs (AMD EPYC, Intel Xeon, Intel Xeon Platinum 8488C).", "PBEsol single points that steer the search in the DFT code, 11 runs (81 atoms): 106 to 426 s each on 16 vCPUs (AMD EPYC, AMD EPYC 9755, AMD EPYC 9R45, Intel Xeon, Intel Xeon 6975P-C).", "RPBE relaxation of a bulk metal in the DFT code (1 atoms): 7 s on 8 vCPUs (AMD EPYC).", "RPBE relaxation of a clean slab, 2 runs (80 atoms): 94 to 2,143 s each on 16 vCPUs (AMD EPYC, Intel Xeon).", "RPBE single point of a clean slab, with the search for lower states, in the DFT code (80 atoms): 338 s on 16 vCPUs (AMD EPYC 9R45).", "RPBE states of a free atom in the DFT code (1 atoms): 9 s on 8 vCPUs (AMD EPYC).", "RPBE points that settle a minimum, and its search for lower states, in the DFT code, 3 runs (81 atoms): 418 to 2,322 s each on 16 vCPUs (AMD EPYC 9R45, Intel Xeon 6975P-C, Intel Xeon Platinum 8259CL).", "RPBE points that settle a saddle, and its search for lower states, in the DFT code, 9 runs (81 atoms): 650 to 2,899 s each on 16 vCPUs (AMD EPYC, AMD EPYC 9755, AMD EPYC 9R45, Intel Xeon, Intel Xeon 6975P-C).", "RPBE single points that steer the search in the DFT code, 10 runs (81 atoms): 188 to 589 s each on 16 vCPUs (AMD EPYC, Intel Xeon).", "search for sites and paths on the learned potential PET-OMat-S v1.0.0, corrected to the DFT points so far (81 atoms): 501 s on 16 vCPUs (AMD EPYC)."]}